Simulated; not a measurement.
{"material": "amorphous Ti₅₇Hf₂₆Ta₁₇ oxide", "nominal_atomic_percent": {"Hf": 8.43, "O": 67.59, "Ta": 5.51, "Ti": 18.48}, "how_its_cells_were_made": "The learned potential PET-MAD-S 1.6 cooled 6 melts of about 100 atoms (starting temperature 3000 to 4200 K) at 67 to 93 K/ps, with its pressure corrected to DFT's, to 45% of their starting temperature, and then to 300 K in a few ps. VASP, in r²SCAN+rVV10 without spin, then relaxed each glass's atoms and volume at 0 K. Springs kept the hot anions from pairing. So fast a quench leaves more disorder than a real glass has, and the composition may really crystallise or unmix.", "cell": "Number 1 of 6. One cell's values scatter about the glass's.", "atoms_in_the_cell": {"Hf": 8, "O": 67, "Ta": 6, "Ti": 18}, "structure": {"method": "A learned potential's quench, last relaxed in r²SCAN+rVV10 by our DFT code.", "cubic_cell_side_angstrom": 10.605, "positions_angstrom": {"Hf": [[7.07, 6.3, 10.18], [3.38, 4.96, 3.26], [3.61, 4.47, 6.77], [0.57, 9.83, 1.61], [10.0, 8.87, 9.28], [6.83, 4.43, 3.03], [10.11, 10.59, 4.87], [5.07, 10.22, 4.81]], "O": [[5.01, 4.13, 2.48], [3.23, 7.09, 2.6], [2.39, 7.75, 5.27], [1.01, 9.77, 10.11], [2.93, 5.42, 8.59], [10.46, 3.68, 4.27], [0.23, 4.8, 9.0], [0.91, 7.17, 9.96], [6.48, 6.35, 3.83], [9.44, 2.62, 9.74], [5.34, 0.64, 8.61], [8.61, 9.0, 4.76], [1.93, 2.92, 10.28], [5.16, 8.27, 5.56], [7.49, 2.66, 2.08], [7.39, 2.5, 7.59], [8.26, 8.86, 7.83], [4.42, 5.35, 4.96], [3.54, 10.29, 6.31], [8.82, 5.53, 3.13], [6.46, 10.32, 6.5], [1.49, 5.06, 6.53], [6.29, 7.31, 8.5], [4.51, 3.09, 8.21], [1.45, 0.89, 2.08], [10.46, 2.76, 7.17], [4.13, 6.63, 6.96], [6.72, 0.68, 4.14], [1.35, 5.61, 3.35], [2.8, 0.33, 8.82], [3.52, 7.41, 10.35], [6.94, 9.85, 9.75], [2.7, 3.56, 4.77], [1.02, 1.42, 4.91], [0.6, 5.21, 0.99], [2.53, 3.2, 2.35], [2.13, 8.15, 8.07], [6.73, 2.39, 10.12], [8.81, 1.12, 5.98], [6.86, 0.06, 1.37], [4.42, 9.89, 0.24], [7.16, 3.31, 4.73], [10.57, 9.4, 6.39], [9.76, 3.41, 1.41], [10.25, 7.16, 7.75], [9.43, 0.42, 2.93], [7.81, 4.61, 9.28], [0.8, 9.4, 3.7], [2.49, 2.59, 7.0], [5.34, 5.26, 9.63], [0.52, 7.65, 2.01], [2.45, 8.9, 1.16], [4.46, 1.94, 0.54], [4.45, 8.78, 8.37], [10.15, 7.03, 4.79], [7.35, 4.97, 1.1], [8.56, 7.64, 10.21], [5.06, 1.74, 5.98], [9.4, 9.73, 0.52], [5.06, 9.19, 3.02], [7.67, 6.88, 5.87], [9.7, 0.2, 8.56], [8.11, 8.21, 2.4], [5.86, 4.85, 6.97], [6.08, 7.71, 0.79], [3.15, 5.2, 0.98], [3.73, 0.76, 3.79]], "Ta": [[1.13, 7.49, 3.93], [6.98, 1.82, 5.83], [9.18, 8.07, 6.43], [1.94, 6.74, 0.91], [0.96, 3.32, 5.77], [3.78, 1.28, 7.55]], "Ti": [[6.22, 3.89, 8.46], [7.73, 0.97, 2.65], [0.32, 3.71, 10.43], [5.77, 6.54, 5.7], [5.65, 0.72, 10.44], [2.3, 1.67, 3.47], [6.31, 9.36, 8.11], [4.43, 8.45, 1.59], [1.17, 6.11, 8.27], [8.2, 7.22, 3.87], [10.34, 4.63, 2.69], [2.83, 9.33, 9.79], [9.21, 1.76, 8.04], [3.3, 8.43, 6.73], [7.69, 8.97, 0.78], [3.35, 3.33, 0.71], [4.44, 6.75, 8.85], [8.02, 3.36, 0.25]]}}, "density": {"method": "The volume that VASP's r²SCAN+rVV10 gave after the learned potential's quench.", "known_error": "It was 4% from the measured density (root mean square) in 45 oxide glasses and dense films.", "g_per_cm3": 6.19}, "thermal_conductivity": {"method": "Calculated by the harmonic theory of Allen and Feldman, in r²SCAN+rVV10 without spin, by our plane-wave PAW DFT code. That relaxed the cell's atoms again at its volume, to 0.003 eV/Å, and found its force constants by perturbation theory, at 500 eV and Γ. They were interpolated to 4×4×4 wavevectors, with the long-ranged forces of the Born charges. A mode's diffusivity sums its couplings to the others by the heat flux, and we gave that sum's delta function a Gaussian's standard deviation of 1.2 meV, which is four spacings of the lower half of the modes. The modes have Bose–Einstein statistics, and the structure is frozen at every temperature. Anharmonicity, the long free paths of sound waves, any electrons' heat and a film's interfaces are left out.", "known_error": "It usually reads low, and it failed its check on films. For about 55 bulk oxide glasses at room temperature, it gave a median 0.8 of the measured value, and 0.65 to 1.1 for eight in ten. About a quarter of those were measured as diffusivities, which we multiplied by our own heat capacities. For 19 oxide and nitride films the median was 0.8 too, but that range was 0.5 to 1.6, and it predicted the changes between one laboratory's films no better than assuming none. In–Zn and In–Ga–Zn oxides read 0.45 to 0.75, and no oxide of Hf or Zr could be checked. Other temperatures are nearly unchecked, and the cold values can be much lower still, as Si₃N₄'s was at 100 K.", "at_300_k_w_per_m_k": 0.88, "along_x_y_and_z_at_300_k_w_per_m_k": [0.834, 0.862, 0.944], "by_temperature_w_per_m_k": {"100 K": 0.388, "150 K": 0.565, "200 K": 0.701, "250 K": 0.803, "300 K": 0.88, "400 K": 0.98, "500 K": 1.04, "600 K": 1.07}}, "dielectric_response": {"method": "Perturbation theory in r²SCAN+rVV10 by our DFT code, on a shifted 2×2×2 mesh, with the ions' part from the harmonic modes at Γ. One soft mode can dominate that part in a cell.", "known_error": "These weren't themselves checked against measurements. In 356 oxide cells both constants were a median 2% above those of a method in VASP, whose static constant erred by about 25% against measured oxides. That one was 1.6 to 1.8 times too high for five of nine films with much La or Zr, and only 0.4 to 0.6 of the four highest measured constants, those of Nb₂O₅, SrTa₂O₆, LaLuO₃ and a bismuth borate.", "electronic_dielectric_constant": 5.04, "static_dielectric_constant": 25.7, "mean_born_charges_e": {"Hf": 5.43, "O": -2.6, "Ta": 6.44, "Ti": 5.13}}, "run_times": ["r²SCAN+rVV10 relaxation, perturbation theory with a field and Allen–Feldman sums in our DFT code (99 atoms): 604 s on 16 vCPUs (AMD EPYC)."]}